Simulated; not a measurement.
{"formula": "Ba2PdS3", "space_group": "Immm", "property": "relaxed structure and formation energy", "method": {"name": "r²SCAN+rVV10", "program": "dft"}, "notes": ["A learned potential took the relaxation's first steps, and DFT finished it. No distortion of lower symmetry was looked for, except any that an order of spins or orbitals brings, so the crystal may be unstable against one.", "The hull is built from a list of measured and predicted phases of these elements, in the same method. Most of those were relaxed by a learned potential and then loosely by DFT, which in a few left the potential's cell as it was.", "In our tests the cohesive energies of 22 transition metals missed by 0.4 eV per atom on average, and a compound carries its elements' errors in proportion.", "The states at the Fermi level are averaged over about 0.1 eV.", "A label such as S1 counts that element's sites, in the structure's order.", "The formation energy is relative to bcc Ba, fcc Pd (ferromagnetic in r²SCAN+rVV10, unlike the real metal; the moments lower that metal by about 10 meV per Pd atom) and orthorhombic S₈.", "Our list of phases has no other structure of this formula, so none was compared."], "structure": {"cell": {"a": 4.353, "b": 4.743, "c": 15.556}, "sites": [["Ba", "4i", 0, 0, 0.3553], ["Pd", "2a", 0, 0, 0], ["S", "2d", 0.5, 0, 0.5], ["S", "4i", 0, 0, 0.1542]], "relaxed_in": "r²SCAN+rVV10", "before_relaxation": {"source": "a calculated one from the Open Quantum Materials Database", "space_group": "Immm", "cell": {"a": 4.415, "b": 4.783, "c": 15.71}, "sites": [["Ba", "4i", 0, 0, 0.3554], ["Pd", "2a", 0, 0, 0], ["S", "2d", 0.5, 0, 0.5], ["S", "4i", 0, 0, 0.1541]]}}, "values": {"formation_energy_eV_per_atom": -1.737, "energy_above_hull_meV_per_atom": 51, "cohesive_energy_eV_per_atom": 4.76, "band_gap_eV": 0.0, "states_at_fermi_level_per_eV_per_atom": 0.31, "unenhanced_sommerfeld_coefficient_mJ_per_K2_per_mol_of_atoms": 0.74, "density_g_per_cm3": 4.93, "volume_Å3_per_atom": 26.77, "magnetic_order": "none", "dimensions_of_bonding": 3, "is_polar": false, "nearest_neighbours_Å": {"Pd–S": 2.37, "Ba–S": 3.13}, "neighbours": {"Ba": "7 S (3 at 3.13 and 4 at 3.22 Å)", "Pd": "4 S (2 at 2.37 and 2 at 2.40 Å) [PdS₄ square]", "S1": "2 Pd at 2.37 Å (180° apart) and 4 Ba at 3.13 Å", "S2": "1 Pd at 2.40 Å and 5 Ba (1 at 3.13 and 4 at 3.22 Å)"}, "shortest_distances_of_other_pairs_Å": {"Ba–Pd": 3.93}, "lowest_mixture_of_other_formulas": [{"formula": "BaS", "space_group": "Fm-3m", "share_of_atoms": 0.667, "formation_energy_eV_per_atom": -2.448, "structure_is_from": "the Materials Project"}, {"formula": "PdS", "space_group": "P4_2/m", "share_of_atoms": 0.333, "formation_energy_eV_per_atom": -0.469, "structure_is_from": "the Materials Project"}], "energy_above_that_mixture_meV_per_atom": 51}, "notes_on_the_results": {"notes": ["Through its 7 S, Ba shares faces with 2 Ba, edges with 7 Ba and 4 Pd, and corners with 6 Ba and 1 Pd. Through its 4 S, Pd shares edges with 8 Ba, and corners with 2 Ba and 2 Pd (Pd–S–Pd 180°).", "No lower state came from starting with parallel spins."], "on_the_method": {"known_error": "On compounds with a large volume per atom in our tests, it missed measured formation enthalpies by 0.06 eV per atom and volumes by 1.7% on average. Its competing phases and elements may have used any of our builds. Put on one zero, their energies agreed within 0.13 meV per atom in nine of ten, but about one magnetic run in fifty ended in another state."}}, "run_times": {"relaxation_and_ground_state": ["The learned potential PET-MAD, first guess at the structure, which DFT may not use (6 atoms): 14 s on 4 vCPUs (AMD EPYC).", "r²SCAN+rVV10 single point, 5 runs (6 atoms): from 9 s (240 k-points, light settings) to 20 s (576 k-points) on 4 vCPUs (AMD EPYC), summing to 72 s.", "r²SCAN+rVV10 relaxation (6 atoms, 240 k-points, 5 steps): 7 s on 16 vCPUs (AMD EPYC).", "r²SCAN+rVV10 single point with band energies (6 atoms, 288 k-points, bands at 249 k-points): 9 s on 16 vCPUs (AMD EPYC).", "Together these used 10 vCPU-minutes."]}}